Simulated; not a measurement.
{"material": "amorphous SiO₂/largely crystalline HfO₂ with an oxide layer of 75% Al and 25% Ho", "family": "dipole layers between amorphous silica and largely crystalline hafnia", "design": {"dopant": "Al", "codopant": "Ho", "share": 25}, "added_cations_1e14_per_cm2": {"Al": 5.44, "Ho": 1.81}, "method": "Learned potentials made this structure. NEP89 quenched the two films, and PET-MAD relaxed them, and then, with every mass set to 25 u, melted the middle of the stack at 5000 K, held it at 3200 K for 4.5 ps, cooled it to 1400 K in 9 ps and then to 100 K, and relaxed it. r²SCAN in our DFT code at 500 eV (PAW, Γ point, dipole correction) then relaxed it for up to 12 steps, towards 0.12 eV/Å. Atoms tagged 0 stayed where the potentials put them, and those tagged 2 moved as one body. The undoped stacks' and crystalline oxides' values were calculated beforehand in our DFT code, with the same PAW files. A threshold shift is the vacuum step of a blank, which is the same stack with a layer of HfO₂, less this stack's. The learned potential is poor for open 4f shells, so it melted Y in place of Ho, and only the DFT relaxation tells the two apart. There Ho is trivalent, with its 4f electrons held in the core, so their levels are left out of the gap.", "check_against_measurements": "This method missed its check: for six elements, differences between mean shifts were 0.32 V off, where 0.25 was allowed and predicting no change gives 0.44. That supports a large change's direction, and not its size. The other quantities are unchecked. Measured with Al alone, in other stacks: +40 mV for each 10¹⁴/cm² (Suarez-Segovia et al., IEEE Electron Device Letters), and +0.12 V for 0.56 nm of its oxide (Zheng et al., IEEE Transactions on Electron Devices, 2022). No measured shift was compared for Ho.", "limits": "There is no silicon channel, gate metal or fixed charge, and the layer was put at the interface by hand. The potentials have no explicit long-range electrostatics. PET-MAD's energies favour large dipoles more than r²SCAN's do, so it probably exaggerates differences between layers. The slab's free faces can set its gap. The melt's height is fixed by an assumed volume for each oxide, which the added thickness mostly repeats.", "note": "This is one small glass. Its step scatters from glass to glass by 0.6 to 1.2 V, depending on the layer, so only the mean of many is a prediction. A state's shares are as our DFT code divides it among the atoms, and another division would give other shares.", "caution": "Some of these results are doubtful; see the notes after them.", "zero_of_the_shifts": "The blank only adds HfO₂ to HfO₂, which should shift nothing, yet its vacuum step lies 0.26 ± 0.05 V from that of the stack with no layer, for an unknown cause. So the zero of these shifts is unsure by about that much, and those from the blank were mostly more negative than the measured ones.", "threshold_shift_of_all_cells_V": {"mean": 0.084, "standard_error": 0.072, "cells": 127, "mean_from_the_stack_with_no_layer": 0.348}, "r2SCAN": {"vacuum_step_hafnia_less_silica_eV": 1.205, "slab_gap_eV": 2.342, "highest_filled_state_shares": {"O": 0.95, "Si": 0.0, "Hf": 0.05, "Al": 0.0, "Ho": 0.0}, "lowest_empty_state_shares": {"O": 0.54, "Si": 0.43, "Hf": 0.0, "Al": 0.0, "Ho": 0.03}, "threshold_shift_V": -2.557, "largest_force_left_eV_per_angstrom": 0.112, "dopants": {"Al": {"effective_coordination_number": 4.24, "oxygen_bond_angstrom": 1.809, "share_of_its_oxygens_on_Si": 0.35, "share_of_its_oxygens_on_Hf": 0.6}, "Ho": {"effective_coordination_number": 4.74, "oxygen_bond_angstrom": 2.24, "share_of_its_oxygens_on_Si": 0.67, "share_of_its_oxygens_on_Hf": 0.33}}, "Si_O_Si_bridges": 42, "oxygens_on_one_Si": 11, "O_O_bonds": 0}, "structure_from_the_learned_potentials": {"cell_angstrom": [10.5, 10.5, 28.0], "elements": "O O O O Si O O Si O Si O Si O O O O O Si Si O O Si Si Si O Si O O O Si O O O Si Si O O O Si O Si O O Si O Si O O Si O O O O O Si O O O O O O Si O Si Si O O O Si O O Si O O Hf O O O O O Hf O Hf Hf O O O Hf Hf O Hf Hf O O Hf Hf O O O O O O O O O Hf O O Hf Hf O O O O O O O Hf O O O Hf Hf Hf O Hf Hf O O O Hf O O O Hf O O O Hf O Hf O Hf O O O Al Al Al Ho O O O Al O O O O Al Al O O O Ho", "tags": "11101010110011101010101001111111010100000111000000000001100111001111000111221212221211212222211111112212122121221211212111211122221221122111212211111111111111111111", "positions_angstrom": [[3.994, 4.795, 11.584], [8.096, 8.176, 9.696], [2.105, 2.742, 12.24], [5.884, 2.443, 5.356], [2.93, 1.528, 11.461], [0.564, 1.267, 5.271], [9.65, 1.846, 12.162], [8.22, 1.629, 8.156], [8.551, 5.745, 9.144], [4.63, 5.138, 10.183], [4.979, 0.571, 7.121], [3.121, 4.092, 7.539], [8.126, 8.84, 12.339], [0.999, 6.151, 8.899], [1.81, 8.015, 12.456], [8.508, 2.124, 5.116], [1.187, 10.047, 14.112], [9.2, 8.319, 5.733], [1.755, 7.445, 8.578], [8.0, 7.351, 5.127], [5.652, 0.918, 9.698], [5.835, 0.018, 8.374], [8.462, 7.698, 11.262], [1.862, 1.843, 8.633], [3.276, 1.653, 5.487], [4.422, 7.797, 8.939], [8.476, 1.848, 9.695], [3.516, 4.804, 8.982], [7.542, 6.358, 11.456], [0.697, 6.832, 12.51], [8.639, 3.988, 10.981], [1.291, 5.402, 11.824], [7.012, 6.582, 7.404], [7.61, 5.137, 10.4], [3.934, 6.487, 6.026], [2.881, 8.159, 9.443], [9.583, 1.3, 7.353], [5.411, 6.386, 5.331], [4.66, 1.943, 6.306], [0.157, 7.94, 5.084], [6.974, 6.236, 5.803], [2.447, 0.06, 11.951], [2.967, 1.583, 9.801], [8.472, 2.307, 11.246], [1.915, 0.639, 7.542], [9.534, 1.0, 5.749], [1.792, 3.168, 7.671], [2.84, 7.321, 5.166], [8.152, 7.243, 8.364], [7.395, 0.229, 7.968], [2.162, 9.77, 5.28], [4.149, 7.168, 7.467], [7.429, 4.682, 5.484], [3.195, 5.057, 6.251], [1.643, 8.293, 5.664], [4.467, 1.751, 11.887], [4.974, 6.734, 9.979], [9.048, 9.944, 5.482], [7.467, 2.858, 7.398], [6.16, 4.522, 10.027], [7.007, 1.955, 11.796], [6.671, 9.187, 13.03], [4.41, 3.12, 7.395], [1.981, 0.748, 5.896], [5.779, 1.027, 11.315], [0.632, 2.388, 9.569], [5.424, 9.005, 8.72], [1.532, 3.624, 16.552], [7.337, 3.072, 5.79], [9.196, 7.953, 7.336], [1.437, 8.235, 7.26], [2.337, 9.412, 13.156], [0.177, 6.46, 13.955], [0.552, 8.713, 19.274], [2.162, 0.461, 22.488], [0.41, 6.86, 22.912], [7.509, 1.752, 15.386], [2.166, 9.708, 20.904], [9.299, 8.438, 17.358], [5.663, 9.715, 20.9], [9.161, 0.462, 22.486], [5.663, 7.188, 21.101], [9.007, 9.817, 18.771], [5.662, 0.465, 22.485], [7.756, 5.669, 18.989], [6.443, 9.933, 14.454], [5.662, 1.938, 21.095], [7.958, 3.613, 15.469], [7.413, 8.302, 21.384], [7.413, 4.42, 22.857], [5.662, 5.714, 22.489], [0.414, 3.048, 21.386], [3.914, 4.419, 22.861], [0.28, 3.233, 19.333], [7.768, 6.959, 17.368], [5.811, 1.597, 18.787], [5.369, 9.368, 16.56], [2.814, 1.414, 15.376], [9.896, 3.676, 14.555], [9.277, 3.461, 17.197], [0.412, 4.418, 22.858], [9.163, 7.183, 21.092], [2.272, 1.504, 18.047], [7.416, 6.862, 22.911], [7.384, 8.447, 19.19], [7.413, 3.052, 21.384], [2.162, 7.18, 21.098], [2.572, 4.859, 14.324], [3.911, 8.3, 21.388], [9.541, 4.752, 18.831], [7.413, 9.67, 22.859], [0.411, 9.667, 22.855], [7.14, 3.073, 19.241], [2.162, 1.931, 21.097], [4.342, 0.194, 18.885], [3.617, 8.372, 19.242], [3.91, 6.86, 22.916], [3.442, 2.64, 16.856], [9.164, 1.934, 21.097], [1.862, 9.325, 17.028], [4.454, 3.122, 18.925], [2.285, 10.119, 18.868], [3.912, 3.051, 21.386], [5.846, 4.792, 18.471], [5.948, 7.776, 13.35], [0.328, 2.219, 17.569], [2.162, 5.711, 22.49], [5.662, 4.466, 20.902], [3.912, 1.611, 22.912], [3.914, 9.669, 22.861], [0.645, 7.47, 17.639], [7.411, 1.612, 22.91], [9.16, 9.711, 20.901], [4.193, 4.562, 16.829], [5.401, 8.843, 18.526], [9.163, 4.46, 20.9], [0.412, 1.609, 22.916], [10.477, 0.585, 18.695], [0.543, 5.1, 15.451], [5.321, 1.711, 16.812], [9.162, 5.714, 22.484], [0.426, 6.118, 19.016], [0.413, 8.297, 21.383], [2.165, 4.46, 20.905], [5.694, 6.848, 18.022], [0.211, 1.035, 15.913], [2.646, 4.455, 12.626], [6.332, 6.328, 14.455], [5.018, 8.566, 14.956], [0.269, 4.395, 10.082], [10.021, 7.252, 11.4], [4.687, 6.77, 15.162], [7.285, 7.282, 15.547], [1.716, 0.062, 15.755], [1.93, 6.446, 16.374], [7.263, 0.262, 17.916], [5.908, 10.019, 11.86], [9.719, 5.996, 16.768], [6.473, 0.47, 16.063], [3.435, 5.71, 15.742], [3.624, 9.198, 14.076], [6.965, 4.758, 14.137], [6.936, 4.738, 16.828], [0.44, 1.828, 13.871]]}, "structure_after_r2SCAN": {"cell_angstrom": [10.5, 10.5, 28.0], "elements": "O O O O Si O O Si O Si O Si O O O O O Si Si O O Si Si Si O Si O O O Si O O O Si Si O O O Si O Si O O Si O Si O O Si O O O O O Si O O O O O O Si O Si Si O O O Si O O Si O O Hf O O O O O Hf O Hf Hf O O O Hf Hf O Hf Hf O O Hf Hf O O O O O O O O O Hf O O Hf Hf O O O O O O O Hf O O O Hf Hf Hf O Hf Hf O O O Hf O O O Hf O O O Hf O Hf O Hf O O O Al Al Al Ho O O O Al O O O O Al Al O O O Ho", "tags": "11101010110011101010101001111111010100000111000000000001100111001111000111221212221211212222211111112212122121221211212111211122221221122111212211111111111111111111", "positions_angstrom": [[3.931, 4.841, 11.547], [7.956, 8.195, 9.644], [2.032, 2.737, 12.046], [5.884, 2.443, 5.356], [2.897, 1.51, 11.379], [0.564, 1.267, 5.271], [9.676, 1.798, 12.05], [8.22, 1.629, 8.156], [8.549, 5.737, 9.124], [4.62, 5.158, 10.165], [4.979, 0.571, 7.121], [3.121, 4.092, 7.539], [7.98, 8.793, 12.319], [0.954, 6.058, 8.73], [1.773, 7.93, 12.208], [8.508, 2.124, 5.116], [0.881, 9.904, 13.725], [9.2, 8.319, 5.733], [1.699, 7.389, 8.558], [8.0, 7.351, 5.127], [5.651, 1.017, 9.626], [5.835, 0.018, 8.374], [8.38, 7.73, 11.199], [1.862, 1.843, 8.633], [3.276, 1.653, 5.487], [4.384, 7.799, 8.943], [8.47, 1.879, 9.671], [3.522, 4.826, 8.954], [7.543, 6.349, 11.423], [0.583, 6.84, 12.23], [8.614, 3.98, 10.944], [1.148, 5.396, 11.536], [7.012, 6.582, 7.404], [7.587, 5.128, 10.39], [3.934, 6.487, 6.026], [2.826, 8.076, 9.437], [9.583, 1.3, 7.353], [5.411, 6.386, 5.331], [4.66, 1.943, 6.306], [0.157, 7.94, 5.084], [6.974, 6.236, 5.803], [2.397, 0.019, 11.724], [3.015, 1.63, 9.729], [8.461, 2.298, 11.236], [1.915, 0.639, 7.542], [9.534, 1.0, 5.749], [1.792, 3.168, 7.671], [2.84, 7.321, 5.166], [8.152, 7.243, 8.364], [7.395, 0.229, 7.968], [2.162, 9.77, 5.28], [4.149, 7.168, 7.467], [7.429, 4.682, 5.484], [3.195, 5.057, 6.251], [1.643, 8.293, 5.664], [4.422, 1.744, 11.861], [4.99, 6.743, 9.952], [9.048, 9.944, 5.482], [7.467, 2.858, 7.398], [6.138, 4.523, 9.996], [6.982, 1.966, 11.756], [6.442, 9.096, 12.844], [4.41, 3.12, 7.395], [1.981, 0.748, 5.896], [5.741, 1.065, 11.252], [0.599, 2.32, 9.518], [5.351, 9.037, 8.727], [0.911, 3.426, 15.987], [7.337, 3.072, 5.79], [9.196, 7.953, 7.336], [1.437, 8.235, 7.26], [2.175, 9.376, 12.919], [-0.127, 6.469, 13.592], [-0.122, 8.62, 18.865], [1.492, 0.345, 22.075], [-0.26, 6.744, 22.499], [6.908, 1.751, 15.043], [1.495, 9.592, 20.49], [8.66, 8.36, 16.938], [4.993, 9.599, 20.487], [8.491, 0.346, 22.073], [4.992, 7.072, 20.688], [8.386, 9.712, 18.382], [4.992, 0.349, 22.071], [7.11, 5.594, 18.575], [6.16, 9.803, 14.264], [4.992, 1.822, 20.681], [7.421, 3.578, 15.064], [6.743, 8.186, 20.971], [6.743, 4.304, 22.444], [4.992, 5.598, 22.076], [-0.256, 2.932, 20.973], [3.243, 4.303, 22.447], [-0.346, 3.14, 18.908], [7.122, 6.892, 16.996], [5.172, 1.481, 18.42], [4.866, 9.298, 16.292], [2.258, 1.312, 14.979], [9.354, 3.707, 14.139], [8.708, 3.404, 16.77], [-0.258, 4.302, 22.444], [8.493, 7.067, 20.678], [1.646, 1.401, 17.612], [6.745, 6.746, 22.498], [6.746, 8.346, 18.754], [6.743, 2.936, 20.97], [1.492, 7.064, 20.684], [2.1, 4.747, 14.049], [3.241, 8.184, 20.974], [8.891, 4.644, 18.444], [6.743, 9.554, 22.446], [-0.259, 9.551, 22.441], [6.486, 2.988, 18.82], [1.492, 1.815, 20.683], [3.689, 0.088, 18.504], [2.918, 8.256, 18.827], [3.24, 6.744, 22.503], [2.861, 2.553, 16.493], [8.493, 1.818, 20.683], [1.248, 9.202, 16.659], [3.798, 2.983, 18.508], [1.653, 10.024, 18.488], [3.242, 2.935, 20.972], [5.222, 4.687, 18.048], [5.613, 7.714, 12.931], [-0.298, 2.094, 17.182], [1.492, 5.595, 22.076], [4.992, 4.35, 20.489], [3.242, 1.495, 22.499], [3.244, 9.553, 22.448], [0.008, 7.402, 17.246], [6.741, 1.496, 22.496], [8.49, 9.595, 20.488], [3.607, 4.48, 16.49], [4.736, 8.708, 18.195], [8.493, 4.344, 20.486], [-0.258, 1.493, 22.502], [9.839, 0.494, 18.299], [-0.032, 5.084, 15.09], [4.706, 1.597, 16.436], [8.492, 5.598, 22.07], [-0.249, 6.017, 18.583], [-0.257, 8.181, 20.97], [1.494, 4.344, 20.491], [5.016, 6.733, 17.638], [-0.315, 0.906, 15.504], [2.468, 4.444, 12.395], [5.763, 6.213, 14.01], [4.765, 8.406, 14.731], [0.142, 4.336, 9.896], [9.965, 7.392, 11.132], [4.112, 6.642, 14.664], [6.444, 7.31, 15.222], [1.176, -0.088, 15.383], [1.373, 6.343, 16.07], [6.722, 0.259, 17.549], [5.854, 10.02, 11.652], [9.077, 5.962, 16.295], [5.967, 0.424, 15.758], [2.892, 5.662, 15.416], [3.428, 9.207, 13.869], [6.493, 4.71, 13.666], [6.342, 4.709, 16.384], [0.364, 2.064, 13.822]]}, "notes_on_the_results": {"known_limit": "Where our DFT code holds a lanthanide's 4f shell in the core, it uses pslibrary's PAW files with an added f projector. That projector was set by agreement with VASP, so a repeat in VASP isn't wholly independent. "}, "run_times": ["melt and quench of 2 cells with the learned potential PET-MAD, 64 runs (164 atoms): 3,241 to 6,886 s each on 4 vCPUs (AMD EPYC, Intel Xeon).", "r²SCAN relaxation in our DFT code, 128 runs (164 atoms): 120 to 968 s each on 16 vCPUs (AMD EPYC, Intel Xeon).", "HSE06 single point in our DFT code, 4 runs (164 atoms): 566 to 756 s each on 16 vCPUs (AMD EPYC, Intel Xeon)."]}